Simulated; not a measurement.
{"formula": "Sr2GdO4", "space_group": "Pbam", "property": "surface energy and work function", "of": {"face": "(0 1 0)", "termination": "O, with Sr at 0.21 Å beneath it as cut"}, "method": {"name": "r²SCAN on a slab", "program": "dft", "known_error": "In our r²SCAN tests on four faces of Fe and Ni, work functions were 0.25 to 1.0 eV too low, and Fe's mean surface energy matched measurement; other magnets' are untested."}, "notes": ["The slab was started in the crystal's magnetic order, and no other was tried at the face.", "The surface stress is rough: in our test on one face of a metal, it went from 0.8 to 1.9 N/m with the mesh and the thickness.", "The moments are sizes, for each element's outermost atoms, however deep those lie. Each is within a sphere whose radius is about 0.4 of its atom's shortest bond, so a change in that bond at the face changes the value by that alone.", "The cut breaks 26.9 Sr–O (2.56 to 2.94 Å) bonds per nm², for the two new faces together.", "The slab is bare and stoichiometric. A learned potential (PET-OMat, with Tb for Gd) chose its cut and starting positions, from which r²SCAN relaxed it. A reconstruction may have been missed, and no other thickness was tried.", "The remaining notes are on the crystal's structure and ground state.", "Without a U, r²SCAN can turn an insulating oxide or halide with moments into a metal.", "r²SCAN can give a metal moments that are too large, or that the real one lacks, and can choose the wrong order."], "structure": {"cell": {"a": 6.186, "b": 10.09, "c": 3.607}, "sites": [["Sr", "4g", 0.0685, 0.3221, 0], ["Gd", "2b", 0, 0, 0.5], ["O", "4g", 0.2278, 0.0477, 0], ["O", "4h", 0.1432, 0.8018, 0.5]], "relaxed_in": "r²SCAN", "starting_structure": "a guess, made by putting other elements into another crystal's structure, and relaxing or resizing it with learned potentials", "slab": {"atoms": 28, "thickness_A": 20.2, "surface_cell": {"a": 3.61, "b": 6.19, "gamma": 90.0}}}, "values": {"surface_energy_J_per_m2": 1.02, "work_function_eV": 4.27, "tensile_surface_stress_averaged_over_directions_N_per_m": -0.3, "outer_atoms_move_out_from_slab_middle_A": {"O": -0.12}, "moment_within_spheres_of_topmost_atoms_μB": {"O": 0.28, "Gd": 6.69}, "their_moment_within_spheres_in_the_crystal_μB": {"O": 0.31, "Gd": 6.69}}, "ground_state": {"method": "r²SCAN", "program": "dft", "energy_above_hull_meV_per_atom": 80, "magnetic_order": "ferromagnetic"}, "notes_on_the_results": {"notes": ["Another cut of this face gives 0.95 J/m², as the mean of its two sides."]}, "run_times": {"this_property": ["The learned potential PET-OMat, first guess at the structure, which DFT may not use (14 atoms): 9 s on 4 vCPUs (AMD EPYC).", "The learned potential PET-OMat, screening and relaxations of candidate slabs, 3 runs (at most 96 atoms): from 49 s (1 face) to 4.3 min (14 faces) on 16 vCPUs, summing to 6.3 min.", "r²SCAN relaxation in a fixed cell, 5 runs (spin-polarised, cell with vacuum): from 1.8 min (28 atoms, 60 k-points, 5 steps) to 8.6 min (56 atoms, 24 k-points, 8 steps) on 16 vCPUs (Intel Xeon), summing to 23 min.", "r²SCAN single point, 8 runs (spin-polarised): from 49 s (14 atoms, 990 k-points) to 7.2 min (56 atoms, 48 k-points, cell with vacuum) on 16 vCPUs (Intel Xeon), summing to 27 min.", "Together these used 15 vCPU-hours.", "These runs were for 5 cuts of its faces together."]}}